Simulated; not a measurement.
{"formula": "YTe3", "space_group": "Cmcm", "property": "sound speeds, the Debye temperature, and rough estimates of the thermal conductivity", "method": {"name": "Christoffel's equation for sound, starting from the crystal as relaxed in revPBE+D3", "program": "dft", "run_in": "revPBE+D3", "by_quantity": ["Debye temperature, longitudinal speed of sound, transverse speed of sound: revPBE+D3, from the elastic constants"], "in_general": "The elastic constants, from strained cells in the ground state's own method, give the speeds and the Debye temperature. Cahill's model gives the conductivity of a glass, and Slack's formula a rough one for the crystal, with no scattering calculated and the anharmonicity guessed from Poisson's ratio. In our test on 51 measured crystals, with r²SCAN's elastic constants, Slack's was typically off by a factor of 2.6, either way. The ground state's own program gives the stresses. Our own scripts fit the elastic constants to them, and apply the published formulas."}, "structure": {"cell": {"a": 4.211, "b": 24.773, "c": 4.324}, "sites": [["Y", "4c", 0, 0.1678, 0.25], ["Te", "4c", 0, 0.2951, 0.25], ["Te", "4c", 0, 0.5685, 0.25], ["Te", "4c", 0, 0.9309, 0.25]], "relaxed_in": "revPBE+D3", "starting_structure": "a calculated one from the Materials Project"}, "values": {"longitudinal_sound_speed_of_a_polycrystal_in_km/s": 3.71, "shear_sound_speed_of_a_polycrystal_in_km/s": 2.1, "Debye_mean_of_the_sound_speeds_in_km/s": 2.27, "highest_sound_speed_in_any_direction_in_km/s": 4.72, "lowest_sound_speed_in_any_direction_in_km/s": 1.53, "acoustic_impedance_of_a_polycrystal_in_MRayl": 25.8, "Debye_temperature_from_the_elastic_constants_in_K": 222, "least_lattice_thermal_conductivity_at_300_K_by_Cahill's_model_in_W/(m_K)": 0.46, "lattice_thermal_conductivity_at_300_K_by_Slack's_formula_in_W/(m_K)": null}, "notes_on_the_results": {"notes": ["Sound, from the elastic constants by the DFT code's revPBE+D3: in a polycrystal 3.71 km/s lengthwise and 2.10 in shear, from a bulk modulus of 54.8 GPa, a shear modulus of 30.7 GPa and a density of 6.95 g/cm³. Its acoustic impedance is 25.8 MRayl.", "The three waves' speeds in km/s are 3.93, 2.98 and 1.86 along a; 3.49, 1.86 and 1.79 along b; 4.00, 2.98 and 1.79 along c. Over all directions they range from 1.53 to 4.72.", "Debye temperature: 222 K, from a mean speed of 2.27 km/s, which is over the single crystal's directions and weights the slowest waves most.", "Cahill's model gives 0.46 W/(m K) at 300 K for the conductivity that its lattice would have as a glass, which is roughly the least that it could have.", "In revPBE+D3 it is a metal, whose electrons carry and scatter heat, so Slack's estimate is left out."]}, "run_times": {"this_calculation": ["revPBE+D3 relaxation in a fixed cell for the elastic constants, 6 runs (8 atoms, 16×16×16 k-mesh): from 4.3 min (5 steps) to 7.2 min (6 steps) on 16 vCPUs (Intel Xeon), summing to 37 min."]}}